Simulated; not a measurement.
{"formula": "TlMnSnBr5", "space_group": "C2/c", "property": "relaxed structure and formation energy", "method": {"name": "r²SCAN+U+rVV10 (U = 1.7 eV on Mn)", "program": "our DFT code", "known_error": "On oxides and halides with a U in our tests, it missed measured formation enthalpies by 0.03 eV per atom and volumes by 2% on average. Its competing phases and elements may have used any of our builds. Put on one zero, their energies agreed within 0.13 meV per atom in nine of ten, but about one magnetic run in fifty ended in another state."}, "notes": ["A learned potential took the relaxation's first steps, and DFT finished it. No distortion of lower symmetry was looked for, except any that an order of spins or orbitals brings, so the crystal may be unstable against one.", "The values with spin–orbit coupling rest on a further run, with no atom moved and the spins started along c. All the others leave it out. In our tests on six compounds, our DFT code and VASP differed by 0.01 eV per atom on average in the coupling's effect on the formation energy.", "The hull is built from a list of measured and predicted phases of these elements, in the same method. Most of those were relaxed by a learned potential and then loosely by DFT, which in a few left the potential's cell as it was.", "The energies of the metals with a U, and of O₂, F₂ and Cl₂, each have a shift that is fitted to measured formation enthalpies.", "A label such as Br1 counts that element's sites, in the structure's order.", "Our list of phases has no other structure of this formula, so none was compared.", "In our tests on five chlorides and bromides, the gap in r²SCAN with a U was up to 1.5 eV too narrow.", "With spin–orbit coupling a gap in r²SCAN+U+rVV10 is usually too narrow, so it needn't be nearer the real one than the gap without.", "r²SCAN+U+rVV10 can choose the wrong magnetic order, or give one to a crystal that really has none."], "values": {"formation_energy_eV_per_atom": -0.953, "energy_above_hull_meV_per_atom": 88, "band_gap_eV": 2.8, "gap_is_direct": false, "least_direct_gap_eV": 2.95, "density_g_per_cm3": 4.65, "volume_Å3_per_atom": 34.67, "magnetic_order": "antiferromagnetic", "kind_of_order_is_decided_in_this_method": true, "net_moment_μB_per_formula_unit": 0.0, "formation_energy_with_spin_orbit_eV_per_atom": -0.924, "band_gap_with_spin_orbit_eV": 2.64, "dimensions_of_bonding": 3, "is_polar": false, "nearest_neighbours_Å": {"Mn–Br": 2.51, "Sn–Br": 2.86, "Tl–Br": 3.2}, "neighbours": {"Tl": "5 Br (1 at 3.20, 2 at 3.27 and 2 at 3.43 Å) [4 more Br at 3.98 to 4.02 Å]", "Mn": "4 Br (2 at 2.51 and 2 at 2.53 Å) [MnBr₄ tetrahedron, angles 100 to 116°]", "Sn": "6 Br (2 at 2.86, 2 at 3.01 and 2 at 3.02 Å) [SnBr₆ octahedron, angles 80 to 100°]", "Br1": "2 Sn at 2.86 Å (125° apart) and 1 Tl at 3.20 Å", "Br2": "1 Mn at 2.51 Å, 1 Sn at 3.01 Å and 1 Tl at 3.27 Å", "Br3": "1 Mn at 2.53 Å, 1 Sn at 3.02 Å (Mn–Br–Sn 125°) and 1 Tl at 3.43 Å"}, "lowest_mixture_of_other_formulas": [{"formula": "TlSn2Br5", "space_group": "I4/mcm", "share_of_atoms": 0.5, "formation_energy_eV_per_atom": -0.884, "structure_is_from": "the Materials Project"}, {"formula": "TlMnBr3", "space_group": "Pnma", "share_of_atoms": 0.312, "formation_energy_eV_per_atom": -1.159, "structure_is_by_analogy": true}, {"formula": "MnBr2", "space_group": "P-3m1", "share_of_atoms": 0.188, "formation_energy_eV_per_atom": -1.259, "structure_is_from": "the Materials Project"}], "energy_above_that_mixture_meV_per_atom": 88}, "structure": {"cell": {"a": 9.339, "b": 12.698, "c": 10.143, "beta": 112.72}, "sites": [["Tl", "4e", 0, 0.3565, 0.25], ["Mn", "4e", 0, 0.6808, 0.25], ["Sn", "4a", 0, 0, 0], ["Br", "4e", 0, 0.1045, 0.25], ["Br", "8f", 0.133, 0.2099, 0.6253], ["Br", "8f", 0.1751, 0.4304, 0.9567]], "relaxed_in": "r²SCAN+U+rVV10 (U = 1.7 eV on Mn)", "before_relaxation": {"source": "a calculated one from the Alexandria database", "space_group": "C2/c", "cell": {"a": 9.682, "b": 12.822, "c": 10.673, "beta": 114.22}, "sites": [["Tl", "4e", 0, 0.3468, 0.25], ["Mn", "4e", 0, 0.6832, 0.25], ["Sn", "4a", 0, 0, 0], ["Br", "4e", 0, 0.0922, 0.25], ["Br", "8f", 0.1248, 0.2106, 0.6286], ["Br", "8f", 0.1752, 0.4345, 0.9357]]}}, "notes_on_the_results": {"notes": ["Through its 5 Br, Tl shares edges with 1 Mn and 2 Sn, and corners with 2 Mn and 2 Sn. Through its 4 Br, Mn shares an edge with 1 Tl, and corners with 2 Tl and 4 Sn. Through its 6 Br, Sn shares edges with 2 Tl, and corners with 2 Tl, 4 Mn and 2 Sn (Sn–Br–Sn 125°).", "The formation energy is relative to hcp Tl, Mn's fitted energy, grey Sn and solid Br₂.", "Occupations of the d shells' natural orbitals, out of 1 for each spin, with U = 1.7 eV on Mn: Mn, majority 1.00 × 3, 0.99 × 2 and minority 0.08 × 2, 0.06, 0.04, 0.03.", "The band gap is indirect, from the zone-boundary point k = (0, 1, 0) to the zone-boundary point k = (0.5, 0.5, −0.5). The least direct gap lies at the zone-boundary point k = (0.5, 0.5, 0). Here k is in the reciprocal axes of the conventional cell."]}, "run_times": {"relaxation_and_ground_state": ["The learned potential PET-OMat, first guess at the structure, which DFT may not use (16 atoms): 10 s on 4 vCPUs (AMD EPYC).", "Our DFT code, r²SCAN+U+rVV10 single point, 13 runs (spin-polarised): from 8 s (16 atoms, 24 k-points, light settings) to 22 s (32 atoms, 12 k-points, light settings) on 16 vCPUs (Intel Xeon), summing to 3.1 min.", "Our DFT code, r²SCAN+U+rVV10 relaxation, 3 runs (16 atoms, spin-polarised): from 24 s (18 k-points, 6 steps) to 58 s (84 k-points, 2 steps) on 16 vCPUs (Intel Xeon), summing to 1.8 min.", "Our DFT code, r²SCAN+U+rVV10 single point with band energies, 3 runs (16 atoms, spin-polarised): from 18 s (16 k-points, bands at 12 k-points) to 72 s (84 k-points, bands at 53 k-points) on 16 vCPUs (Intel Xeon), summing to 2.6 min.", "Our DFT code, r²SCAN+U+rVV10+SOC single point with band energies, 2 runs (16 atoms, 16 k-points): 52 s (bands at 12 k-points) and 1.7 min (with a search for the band edges over many further k-points) on 16 vCPUs (Intel Xeon).", "Together these used 2.7 vCPU-hours."]}}